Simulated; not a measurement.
{"property": "cleavage", "host": "NiGe", "host_structure": "MnP-type", "plane": "(1 0 0)", "series": ["The cleavage of MnP-type NiGe", "The cleavage of MnP-type crystals on (1 0 0)"], "definition": "The work of separation is the energy to part the crystal at a cut, per unit area, and so is the sum of the two new faces' energies. The rigid one moves the two sides apart with no atom relaxed, and the traction is its slope with the opening. The rigid values are those of the cut that is given, which of those that were tried is the weakest rigidly, without spin. The relaxed ones are those of the slab's own cut, which relaxes lower, and to which any reconstruction, or start that names no cut, belongs. The lowest work also counts any wider cell that was searched. Griffith's toughness is the stress intensity at which a sharp mode-I crack on this plane releases the lowest work, by anisotropic elasticity in plane strain. It is given as a range over the directions of the crack's front. It leaves out lattice trapping and plastic flow, so a ductile metal's real toughness is far higher. The z axis is the plane's normal, so a slab's upper face is (1 0 0).", "method": "r²SCAN in VASP 6.6.1 (a patched build), on 24 atoms that are 15.9 Å thick, in a cell of 3.45 × 5.79 Å, with about 12.5 Å of vacuum once they're apart. The learned potential PET-MAD ranked 8 cuts of the plane's own cell, and searched the lowest for other forms, in 134 relaxations from shakes and bursts of heat. It searched 3 doubled cells likewise, for reconstructions and stepped cuts, in 1366 more. r²SCAN then relaxed the starts that are listed, and every value and structure here is DFT's. No atom was added or removed, and a reconstruction of a longer period would be missed. Proposed forms in which a layer peels off were left out, since in a metastable crystal they begin another phase. So were clean faces on which the search's heat or hard shakes had put an atom on another element's site, or sunk one metal below another, which takes diffusion. The slab's middle, with 5 of its atoms, was held as in the crystal. The rest was relaxed on 24 k-points, and the energy is on 72 k-points, with Methfessel–Paxton smearing of 0.2 eV and, where its faces differ, a dipole correction. A relaxation had that only if the slab has a gap and its two vacuum levels differ by over 1 eV. The closed cell has the same points in the plane, and its cut was opened by lengthening its third vector, with fewer points along that as it opens, which can move the curve's tail by up to 3% of the work. All values are from plane waves to 600 eV and the PAW datasets Ni_sv_GW and Ge_d_GW. Stresses were corrected for the basis's Pulay stress. Moments, parallel on each face, were tried on any d elements among the atoms that lose bonds. A magnetic state is given if it's over 4 meV lower, so where moments are just setting in, a traction can be too high by a few per cent of the peak. PBEsol, RPBE and r²SCAN+rVV10 repeated the key energies, and the traction at r²SCAN's peak, as single points on its structures, strained to their own lattices, but for r²SCAN+rVV10, which is on r²SCAN's. The other functionals had the starting moments of r²SCAN's magnetic states, and tried no others. Bader's charges are from critic2. Neighbours are listed out to 2.84 Å, or to 1.22 times the nearest one's distance if that is more, and gaps are those on the k-mesh. There is no spin–orbit coupling, zero-point motion or temperature.", "known_errors": "The main method missed its check against published measurements, most of them taken from abstracts or at second hand: Griffith's toughness was off by 64% (1.3 MPa√m) at the median of 12 measured planes of metallic crystals, and too low in 9, as plastic flow adds to the real one, and the order was right in 60% of the pairs whose measurements differ by over 30%. The plane of lowest toughness was one that is seen to cleave most readily in 36 of 47 crystals. In a sample of planes, a finer k-mesh or a thicker slab moved the work by under 1%, but by 3% where a face reconstructs deeply. Single points in a second code, our DFT code, on the same structures gave most works within 2%, and all within about 4%. With dispersion a slab still attracts its images: twice the vacuum raised such functionals' works by up to 0.013 J/m², which is 3% of a layered crystal's. A harder search of the wider cells was then added wherever a wider form competes, except in metallic elements, but such a plane may have a still lower one. The traction is that of the cut of the lowest rigid work, and on the learned potential another cut's peak is over 10% lower in 4% of planes.", "rigid_work_of_separation_J_per_m2": {"r2SCAN": 4.11, "PBEsol": 4.25, "RPBE": 3.12, "r2SCAN+rVV10": 4.69}, "relaxed_work_of_separation_J_per_m2": {"r2SCAN": 3.78, "PBEsol": 3.95, "RPBE": 2.8, "r2SCAN+rVV10": 4.36}, "relaxed_work_of_separation_in_a_wider_cell_J_per_m2": {"r2SCAN": 3.44, "PBEsol": 3.6, "RPBE": 2.53, "r2SCAN+rVV10": 4.01}, "agreement_on_the_lowest_work": "The methods span 1.48 J/m², or 44% of their mean size.", "peak_traction_GPa": {"r2SCAN": 28.6, "PBEsol": 29.1, "RPBE": 23.1, "r2SCAN+rVV10": 30.2}, "agreement_on_the_traction": "The methods span 7.1 GPa, or 26% of their mean size.", "opening_at_the_peak_r2SCAN_ang": 0.6, "Griffith_toughness_r2SCAN_MPa_sqrt_m": [0.84, 0.88], "stiffness_along_the_normal_r2SCAN_GPa": 241, "cut": {"bonds_broken_in_the_cell": "2 Ni–Ge of 2.32 Å, 4 Ni–Ge of 2.44 Å, 2 Ni–Ni of 2.74 Å", "outermost_atoms": "1 Ge on both faces", "gap_between_its_atomic_planes_ang": 0.64, "bonds_broken_per_nm2": 40.0, "rigid_work_per_broken_bond_r2SCAN_eV": 0.64}, "perfect_crystal_r2SCAN": {"space_group": "Pnma (62)", "conventional_cell_to_which_the_indices_refer": {"a_ang": 5.311, "b_ang": 3.453, "c_ang": 5.795}, "atoms": [{"element": "Ge", "neighbours_ang": "1 Ni at 2.324, 2 Ni at 2.389, 2 Ni at 2.444, 1 Ni at 2.486", "bader_charge_e": 0.18}, {"element": "Ni", "neighbours_ang": "1 Ge at 2.324, 2 Ge at 2.389, 2 Ge at 2.444, 1 Ge at 2.486, 2 Ni at 2.739, 2 Ni at 2.817", "bader_charge_e": -0.18}]}, "rigid_opening_r2SCAN": {"columns": ["opening_ang", "energy_J_per_m2", "traction_GPa"], "rows": ["0 | 0.0 | -0.52", "0.15 | 0.112 | 14.4", "0.3 | 0.401 | 23.2", "0.45 | 0.786 | 27.5", "0.6 | 1.211 | 28.6", "0.8 | 1.776 | 26.2", "1.05 | 2.405 | 22.9", "1.4 | 3.068 | 15.4", "1.9 | 3.597 | 6.93", "2.6 | 3.901 | 2.59", "3.6 | 4.062 | 0.59", "apart | 4.108 | –"]}, "starts_on_the_coarser_mesh_r2SCAN": [{"start": "the rigid cut", "cut": {"bonds_broken_in_the_cell": "2 Ni–Ge of 2.32 Å, 4 Ni–Ge of 2.44 Å, 2 Ni–Ni of 2.74 Å", "outermost_atoms": "1 Ge on both faces", "gap_between_its_atomic_planes_ang": 0.64}, "work_J_per_m2": 3.97}, {"start": "the rigid cut", "cut": {"bonds_broken_in_the_cell": "4 Ni–Ge of 2.39 Å, 2 Ni–Ge of 2.49 Å, 2 Ni–Ni of 2.74 Å", "outermost_atoms": "1 Ge on both faces", "shape": "the sides interlock by 0.64 Å"}, "work_J_per_m2": 3.84}, {"start": "the rigid cut", "work_J_per_m2": 4.0}, {"start": "the potential's lowest", "cut": {"bonds_broken_in_the_cell": "4 Ni–Ge of 2.39 Å, 2 Ni–Ge of 2.49 Å, 2 Ni–Ni of 2.74 Å", "outermost_atoms": "1 Ge on both faces", "shape": "the sides interlock by 0.64 Å"}, "work_J_per_m2": 4.0}, {"start": "the potential's lowest", "work_J_per_m2": 3.78, "ended": "as the one given"}, {"start": "a shake of the best", "work_J_per_m2": 3.78}, {"start": "the potential's lowest", "cells": 2, "work_J_per_m2": 3.29, "ended": "with atoms on another element's sites, and so was left out"}, {"start": "the potential's lowest", "cells": 2, "work_J_per_m2": 3.44, "ended": "as the one given"}], "relaxed_slab_r2SCAN": {"its_own_cut": {"bonds_broken_in_the_cell": "1 Ni–Ge of 2.32 Å, 2 Ni–Ge of 2.39 Å, 2 Ni–Ge of 2.44 Å, 1 Ni–Ge of 2.49 Å, 2 Ni–Ni of 2.74 Å", "outermost_atoms": "1 Ni on the upper face and 1 Ge on the lower", "gap_between_its_atomic_planes_ang": 0.98}, "work_function_eV": {"upper_face": 4.47, "lower_face": 4.98}, "outermost_atoms_of_the_upper_face": [{"element": "Ge", "depth_ang": 0.0, "moved_outwards_ang": 1.53, "moved_sideways_ang": 0.12, "neighbours_ang": "2 Ni at 2.232, 1 Ni at 2.356", "bader_charge_e": 0.26}, {"element": "Ni", "depth_ang": 1.36, "moved_outwards_ang": -0.87, "moved_sideways_ang": 1.78, "neighbours_ang": "2 Ge at 2.232, 1 Ge at 2.290, 1 Ni at 2.299, 2 Ni at 2.632, 2 Ni at 2.676", "bader_charge_e": -0.27}, {"element": "Ge", "depth_ang": 1.64, "moved_outwards_ang": 0.53, "moved_sideways_ang": 0.13, "neighbours_ang": "1 Ni at 2.290, 2 Ni at 2.340, 2 Ni at 2.500", "bader_charge_e": 0.15}, {"element": "Ni", "depth_ang": 1.76, "moved_outwards_ang": -1.22, "moved_sideways_ang": 2.06, "neighbours_ang": "2 Ge at 2.340, 1 Ge at 2.356, 1 Ge at 2.457, 2 Ni at 2.465, 2 Ni at 2.632", "bader_charge_e": -0.15}], "outermost_atoms_of_the_lower_face": [{"element": "Ge", "depth_ang": 0.0, "moved_outwards_ang": 0.0, "moved_sideways_ang": 0.13, "neighbours_ang": "1 Ni at 2.374, 2 Ni at 2.425", "bader_charge_e": 0.22}, {"element": "Ge", "depth_ang": 0.51, "moved_outwards_ang": 0.12, "moved_sideways_ang": 0.04, "neighbours_ang": "2 Ni at 2.492, 1 Ni at 2.551, 2 Ge at 2.835", "bader_charge_e": 0.19}, {"element": "Ni", "depth_ang": 1.64, "moved_outwards_ang": -0.03, "moved_sideways_ang": 0.04, "neighbours_ang": "1 Ge at 2.301, 2 Ge at 2.396, 2 Ge at 2.425, 1 Ge at 2.551, 1 Ni at 2.733, 2 Ni at 2.746", "bader_charge_e": -0.32}, {"element": "Ni", "depth_ang": 1.67, "moved_outwards_ang": 0.0, "moved_sideways_ang": 0.05, "neighbours_ang": "1 Ge at 2.374, 3 Ge at 2.446, 2 Ge at 2.492, 2 Ni at 2.746, 1 Ni at 2.792", "bader_charge_e": -0.23}], "structure": {"cell_ang": [[3.453, 0.0, 0.0], [0.0, 5.795, 0.0], [0.0, 0.0, 27.5]], "atoms_ang": ["Ge -0.864 -5.171 6.254", "Ge -2.590 -2.443 6.763", "Ni -2.590 -4.727 7.899", "Ni -0.864 -1.068 7.920", "Ge -0.864 -3.347 8.822", "Ge -2.590 -0.522 9.562", "Ni -2.590 -4.012 10.536", "Ni -0.864 -1.808 10.613", "Ge -0.864 -5.299 11.543", "Ge -2.590 -2.397 12.197", "Ni -2.590 -4.682 13.178", "Ni -0.864 -1.113 13.235", "Ge -0.864 -3.397 14.216", "Ge -2.590 -0.500 14.852", "Ni -2.590 -4.026 15.818", "Ni -0.864 -1.790 15.867", "Ge -0.864 -5.232 16.944", "Ge -2.590 -2.453 17.523", "Ni -2.590 -4.648 18.637", "Ni -0.864 -1.174 18.349", "Ge -0.864 -3.525 20.053", "Ge -2.590 -0.384 21.689", "Ni -2.590 -1.950 19.928", "Ni -0.864 -0.003 20.327"]}}, "slab_in_the_wider_cell_r2SCAN": {"cell": "5.79 × 6.91 Å", "sort": "a reconstruction of the same cut", "work_function_eV": {"upper_face": 4.79, "lower_face": 5.0}, "outermost_atoms_of_the_upper_face": [{"element": "Ge", "depth_ang": 0.0, "neighbours_ang": "2 Ni at 2.287, 1 Ni at 2.327", "bader_charge_e": 0.2}, {"element": "Ni", "depth_ang": 1.1, "neighbours_ang": "1 Ge at 2.265, 1 Ge at 2.286, 1 Ge at 2.329, 1 Ni at 2.383, 1 Ni at 2.417, 1 Ni at 2.481, 1 Ni at 2.580", "bader_charge_e": -0.18}, {"element": "Ge", "depth_ang": 1.23, "neighbours_ang": "1 Ni at 2.329, 1 Ni at 2.354, 2 Ni at 2.411, 1 Ni at 2.706", "bader_charge_e": 0.13}, {"element": "Ni", "depth_ang": 1.47, "neighbours_ang": "1 Ge at 2.289, 1 Ge at 2.354, 1 Ni at 2.391, 1 Ge at 2.401, 1 Ge at 2.538, 2 Ni at 2.577", "bader_charge_e": -0.11}, {"element": "Ge", "depth_ang": 1.88, "neighbours_ang": "1 Ni at 2.303, 1 Ni at 2.351, 1 Ni at 2.401, 1 Ni at 2.443, 1 Ni at 2.517", "bader_charge_e": 0.13}], "outermost_atoms_of_the_lower_face": [{"element": "Ge", "depth_ang": 0.0, "neighbours_ang": "1 Ni at 2.372, 2 Ni at 2.429", "bader_charge_e": 0.22}, {"element": "Ge", "depth_ang": 0.52, "neighbours_ang": "2 Ni at 2.492, 1 Ni at 2.551, 2 Ge at 2.835", "bader_charge_e": 0.19}, {"element": "Ge", "depth_ang": 0.52, "neighbours_ang": "2 Ni at 2.489, 1 Ni at 2.550, 2 Ge at 2.832", "bader_charge_e": 0.19}, {"element": "Ni", "depth_ang": 1.65, "neighbours_ang": "1 Ge at 2.301, 2 Ge at 2.394, 2 Ge at 2.428, 1 Ge at 2.551, 2 Ni at 2.736, 1 Ni at 2.746", "bader_charge_e": -0.32}, {"element": "Ni", "depth_ang": 1.65, "neighbours_ang": "1 Ge at 2.304, 2 Ge at 2.396, 2 Ge at 2.430, 1 Ge at 2.550, 1 Ni at 2.735, 2 Ni at 2.750", "bader_charge_e": -0.32}], "structure": {"cell_ang": [[0.0, 5.795, 0.0], [-6.907, 0.0, 0.0], [0.0, 0.0, 27.5]], "atoms_ang": ["Ge -0.874 -5.181 6.243", "Ge -2.596 -2.441 6.759", "Ni -2.594 -4.725 7.896", "Ni -0.874 -1.065 7.919", "Ge -0.869 -3.344 8.820", "Ge -2.593 -0.519 9.561", "Ni -2.596 -4.011 10.532", "Ni -0.866 -1.805 10.608", "Ge -0.864 -5.297 11.540", "Ge -2.590 -2.397 12.197", "Ni -2.590 -4.682 13.178", "Ni -0.863 -1.113 13.235", "Ge -0.863 -3.397 14.216", "Ge -2.590 -0.500 14.852", "Ni -2.595 -4.014 15.815", "Ni -0.855 -1.783 15.897", "Ge -0.842 -5.225 16.915", "Ge -2.555 -2.399 17.542", "Ni -2.721 -4.642 18.357", "Ni -0.858 -1.055 18.465", "Ge -0.882 -4.545 20.009", "Ge -2.592 -1.586 21.936", "Ni -2.190 -2.621 19.891", "Ni -0.726 -0.854 20.835", "Ge 2.588 -5.174 6.247", "Ge 0.857 -2.434 6.766", "Ni 0.853 -4.723 7.890", "Ni 2.586 -1.066 7.919", "Ge 2.584 -3.346 8.815", "Ge 0.858 -0.518 9.557", "Ni 0.862 -4.009 10.530", "Ni 2.586 -1.805 10.603", "Ge 2.587 -5.301 11.542", "Ge 0.863 -2.397 12.197", "Ni 0.863 -4.682 13.178", "Ni 2.590 -1.113 13.235", "Ge 2.590 -3.397 14.216", "Ge 0.863 -0.500 14.852", "Ni 0.872 -4.012 15.832", "Ni 2.594 -1.821 15.927", "Ge 2.574 -5.381 16.848", "Ge 0.857 -2.445 17.564", "Ni 1.059 -4.842 18.592", "Ni 2.610 -1.181 18.585", "Ge 2.613 -3.657 20.058", "Ge 1.591 -0.649 20.707", "Ni 0.556 -2.645 19.840", "Ni 3.810 0.098 20.470"]}}, "run_times": ["r²SCAN relaxation of the crystal, in VASP (8 atoms): 1,805 s on 32 vCPUs (AMD EPYC).", "a search of cuts and their faces on the learned potential PET-MAD, 2 runs (24 atoms): 294 to 353 s each on 16 vCPUs (Intel Xeon).", "r²SCAN relaxation of a slab, in VASP, 13 runs (24 to 48 atoms): 2,093 to 8,799 s each on 32 vCPUs (AMD EPYC, Intel Xeon).", "r²SCAN trial of moments, in VASP, 3 runs (24 to 48 atoms): 1,908 to 4,859 s each on 32 vCPUs (AMD EPYC, Intel Xeon).", "r²SCAN relaxation of a slab, from a shake, in VASP (24 atoms): 3,186 s on 32 vCPUs (Intel Xeon).", "r²SCAN single point of a slab, in VASP, 7 runs (24 to 48 atoms): 566 to 10,354 s each on 32 vCPUs (AMD EPYC, Intel Xeon).", "r²SCAN single point of the closed cell, in VASP (24 atoms): 1,372 s on 32 vCPUs (AMD EPYC).", "r²SCAN single point of a partly opened cut, in VASP, 10 runs (24 atoms): 797 to 3,223 s each on 32 vCPUs (AMD EPYC, Intel Xeon).", "PBEsol relaxation of the crystal, in VASP (8 atoms): 539 s on 32 vCPUs (AMD EPYC).", "PBEsol single point of the closed cell, in VASP (24 atoms): 501 s on 32 vCPUs (AMD EPYC).", "PBEsol single point of a slab, in VASP, 4 runs (24 to 48 atoms): 655 to 7,609 s each on 32 vCPUs (AMD EPYC, Intel Xeon).", "PBEsol single point of a partly opened cut, in VASP (24 atoms): 746 s on 32 vCPUs (AMD EPYC).", "RPBE relaxation of the crystal, in VASP (8 atoms): 363 s on 32 vCPUs (AMD EPYC).", "RPBE single point of the closed cell, in VASP (24 atoms): 687 s on 32 vCPUs (AMD EPYC).", "RPBE single point of a slab, in VASP, 4 runs (24 to 48 atoms): 845 to 9,079 s each on 32 vCPUs (AMD EPYC, Intel Xeon).", "RPBE single point of a partly opened cut, in VASP (24 atoms): 926 s on 32 vCPUs (AMD EPYC).", "r²SCAN+rVV10 single point of the closed cell, in VASP (24 atoms): 859 s on 32 vCPUs (AMD EPYC).", "r²SCAN+rVV10 single point of a slab, in VASP, 4 runs (24 to 48 atoms): 1,848 to 9,057 s each on 32 vCPUs (AMD EPYC, Intel Xeon).", "r²SCAN+rVV10 single point of a partly opened cut, in VASP (24 atoms): 2,268 s on 32 vCPUs (AMD EPYC).", "a search of faces in a wider cell on the learned potential PET-MAD, 12 runs (48 atoms): 619 to 2,308 s each on 16 vCPUs (AMD EPYC, Intel Xeon).", "r²SCAN phonons and stiffness of the unstrained crystal, in VASP (32 atoms): 21,262 s on 32 vCPUs (Intel Xeon)."]}